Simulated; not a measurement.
{"formula": "V2O3(OH)3", "space_group": "P-1", "property": "a calculation that gave no result", "of": {"calculation": "Bader's analysis"}, "method": {"name": "Bader's analysis, for the crystal as relaxed in r²SCAN+U (U = 1 eV on V)", "program": "dft"}, "notes": ["The remaining notes are on the crystal's structure and ground state.", "r²SCAN+U can choose the wrong magnetic order, or give one to a crystal that really has none.", "A U can give moments to a compound with one d electron that really has none, as it does the metal SrVO₃, and VO₂, whose ions really pair.", "With a U, an order of the d orbitals can distort a crystal far more than it really does."], "caution": "The crystal's structure or ground state is in some doubt; see the notes after the results.", "structure": {"cell": {"a": 9.034, "b": 9.848, "c": 10.194, "alpha": 77.94, "beta": 89.32, "gamma": 81.71}, "sites": [["V", "2i", 0.0751, 0.4964, 0.1163], ["V", "2i", 0.0895, 0.4855, 0.6136], ["V", "2i", 0.1485, 0.975, 0.2569], ["V", "2i", 0.1646, 0.9695, 0.7661], ["V", "2i", 0.3447, 0.0287, 0.4822], ["V", "2i", 0.3486, 0.0223, 0.9907], ["V", "2i", 0.4117, 0.5118, 0.1329], ["V", "2i", 0.4168, 0.5138, 0.6345], ["O", "2i", 0.0078, 0.8929, 0.7163], ["O", "2i", 0.0113, 0.8879, 0.216], ["O", "2i", 0.0346, 0.6099, 0.7537], ["O", "2i", 0.0367, 0.6114, 0.2509], ["O", "2i", 0.0717, 0.3896, 0.9934], ["O", "2i", 0.077, 0.3862, 0.4979], ["O", "2i", 0.1828, 0.1071, 0.0827], ["O", "2i", 0.1853, 0.1055, 0.576], ["O", "2i", 0.2002, 0.8739, 0.9164], ["O", "2i", 0.2132, 0.8935, 0.4111], ["O", "2i", 0.2262, 0.6073, 0.0408], ["O", "2i", 0.232, 0.6107, 0.5439], ["O", "2i", 0.26, 0.3934, 0.2006], ["O", "2i", 0.2692, 0.3917, 0.71], ["O", "2i", 0.2828, 0.101, 0.8321], ["O", "2i", 0.301, 0.1252, 0.3337], ["O", "2i", 0.3134, 0.8845, 0.6737], ["O", "2i", 0.3152, 0.8913, 0.1655], ["O", "2i", 0.4198, 0.6127, 0.2499], ["O", "2i", 0.4273, 0.6159, 0.7507], ["O", "2i", 0.4614, 0.3894, 0.5011], ["O", "2i", 0.4609, 0.3915, 0.998], ["O", "2i", 0.4868, 0.1148, 0.0308], ["O", "2i", 0.4894, 0.1056, 0.5396], ["H", "2i", 0.0207, 0.7127, 0.7346], ["H", "2i", 0.0261, 0.714, 0.2305], ["H", "2i", 0.1386, 0.2033, 0.5425], ["H", "2i", 0.1395, 0.2058, 0.053], ["H", "2i", 0.2078, 0.7063, 0.9957], ["H", "2i", 0.2149, 0.7063, 0.4913], ["H", "2i", 0.2773, 0.299, 0.2567], ["H", "2i", 0.2853, 0.2945, 0.7584], ["H", "2i", 0.3625, 0.786, 0.7087], ["H", "2i", 0.3627, 0.7934, 0.1997], ["H", "2i", 0.4727, 0.2893, 0.019], ["H", "2i", 0.4776, 0.2872, 0.5249]], "relaxed_in": "r²SCAN+U (U = 1 eV on V)", "starting_structure": "a calculated one from the Alexandria database"}, "ground_state": {"method": "r²SCAN+U", "program": "dft", "energy_above_hull_meV_per_atom": 46, "magnetic_order": "ferrimagnetic", "kind_of_order_is_decided_in_this_method": false}, "notes_on_the_results": {"notes": ["The DFT code has no result, since this run didn't finish.", "The remaining notes are on the crystal's structure and ground state.", "The crystal's relaxation began in space group C2/c with 22 atoms in the primitive cell, and didn't keep that symmetry.", "Another structure of this formula, one from Alexandria in space group Cc, lies 9 meV per atom below the crystal.", "Against the structure on which the magnetic orders were first compared, the lowest one's relaxation strains the crystal by up to 1.1% and shifts atoms by up to 0.17 Å."]}, "run_times": {"this_calculation": ["r²SCAN+U single point with Bader charges, stopped by an error, 2 runs (88 atoms, 144 k-points, spin-polarised): 12 to 15 min each on 32 vCPUs (Intel Xeon).", "r²SCAN+U single point with Bader charges, out of memory (88 atoms, 144 k-points, spin-polarised): 12 s on 32 vCPUs (Intel Xeon).", "Together these used 14 vCPU-hours."]}}